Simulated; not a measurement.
{"property": "capture of carriers at a defect's level", "host": "monoclinic HfO₂", "formula": "HfO2", "space_group": "P2_1/c", "defect": "W on a site of Hf next to a vacancy of Hf", "symbol": "W_Hf–v_Hf", "level": "(+1/0)", "method": "Every value is calculated by DFT, and not measured, in our plane-wave PAW DFT code. Each is under its method's name: the screened hybrid HSE06; DD-r²SCAN, which is r²SCAN with a share of 1/ε∞ = 0.22 of unscreened exact exchange; the middle-range hybrid HISS; or plain r²SCAN, whose gap is too narrow. The cell has 144 sites, on r²SCAN's lattice, with one mean-value k-point and smooth cutoffs centred on 510 eV (HSE06 and HISS) and 540 eV (DD-r²SCAN and r²SCAN). Each charge's start came from a search of many sites, shapes and spins in r²SCAN and HSE06, on an earlier build. HSE06 relaxed those starts. To find two states that a downhill path joins, one charge's structure is then given the other charge and relaxed. Each method relaxed both states at those spins, and followed each along the line through the minima, with closed shells kept unpolarised. Lower electronic states were searched for at both minima's structures, and not at the other points. The points take a looser SCF tolerance than the default, which moved a test's energy by under 0.2 meV. Where the carrier leaves its orbital on the defect, the difference of the two curves is extended as a straight line. Levels have Kumagai and Oba's correction (Phys. Rev. B 89, 195205), and count from that method's own band edges. The ions beyond the cell are added, as a second vibration that a point charge displaces, to the relaxation energies, Huang–Rhys factors, light, barriers and cross-sections. Cross-sections follow Alkauskas, Yan and Van de Walle (Phys. Rev. B 90, 075202), on each method's anharmonic curves. All take HSE06's electron–phonon coupling with the bands within 26 meV of the edge, uncorrected for the cell's charge, and a point charge's Sommerfeld factor at HSE06's harmonic mean mass. That analysis is by our own code. There is no spin–orbit coupling, dispersion term, vibrational entropy or narrowing of the gap by vibrations.", "lab_check": {"result": "This kind missed most of the marks that were set before it was compared with measurements. Only its levels passed. The figures are HSE06's, mostly for Si, Ge and GaN, and no gate oxide or silicon nitride was checked.", "levels": "Passed in HSE06 and DD-r²SCAN, and missed in the other two. 55 of 57 were found, and missed by 0.13 eV on average (10% of the gap), and by up to 0.67. DD-r²SCAN's missed by 0.13, HISS's by 0.18 and r²SCAN's by 0.28. Differences within a host missed by 0.14 eV, which is 90% of their mean size, though those over 0.2 eV had the right sign in 93% of pairs. The only three in oxides (Ga₂O₃ and ZnO) were all about 0.4 eV too shallow (34 to 71% of their depth). HSE06's gaps of GaN and AlN are 8% too narrow, and the other hybrids' 5 to 16% too wide. Oxides' gaps may be further off.", "relaxation_energies": "Missed. 20 were too large by 0.17 eV on average (53% of the measured mean), as an offset and not a factor, and the other hybrids' were larger still. In GaN about 0.07 eV of that comes from how the measured ones are defined. Changes within a host were good to 28%, and those over 0.1 eV had the right sign in 96% of pairs. Ten phonon energies were 37% too low, largely as they leave out the ions beyond the cell.", "light": "Missed. All 16 energies were too low, by 0.45 eV on average (17%; DD-r²SCAN's missed by 12% and HISS's by 11%) and by up to 1.3 in ZnO, though changes over 0.2 eV within a host all had the right sign. Ten widths in GaN were within 11% on average, but their order was unreliable.", "cross_sections": "Missed badly. 30 of 44 got a value. The 16 that release under three times their relaxation energy were off by a median factor of 10, and by up to 10⁵. The other 14 were off by a median factor of about 6,000, and by up to 10¹⁰ or more, nearly all too low, as were all 7 at attractive centres.", "barriers": "Missed. The cross-sections' own had a value for only 11, which missed by 0.02 eV on average, or as much as their size. Of the 16 classical barriers on the curves, 8 were under 0.1 eV, and the rest were 0.12 to 2.3 eV. So a high barrier or a small cross-section here doesn't show that the real capture is slow."}, "known_error": "A random sample, of 69 levels of 25 defects, was repeated in HSE06 in a cell about twice as large, at one k-point. In gaps over 2 eV the levels moved by 0.3% of the gap on average, the relaxation energies by 1.5% of their mean and the barriers by 5% of theirs. In narrower gaps those were 1.3%, 7% and 27%, the last mostly in a few cases. Cross-sections typically moved under twofold, but at worst by over 10⁵ (in Ge). By the later, fuller set of those repeats, about one in nine distances between the minima, and one in seven Huang–Rhys factors, moved by 10% or more. Searching 26 crossings in all coordinates changed their barriers by about 20% of their mean, and lowered 5 by over 0.1 eV. In a small cell, VASP's HSE06 repeated 172 sums of the two relaxation energies to 0.3% of their mean in the wider gaps, and to 0.5% in the narrower. In one more it ended in another electronic state, and was 55% higher. A barrier that rests on an extended curve is rough. Searching 61 defects again, with three times the random moves, found a lower state at 7 of their 183 stable charges (4%).", "definitions": "Q is the mass-weighted distance along the straight line from the higher charge's minimum (x = 0) to the lower's (x = 1). A charge's relaxation energy is its energy at the other's structure above its own minimum. Its phonon energy is from the cell's curvature along Q about that minimum, and its Huang–Rhys factor counts the phonons in its relaxation. A barrier on the curves is the least classical energy at which the two states meet, with the carrier at its band's edge. Tunnelling or a crossing off the line can make a real activation energy far lower, and a repulsive centre's field adds to it. Marcus's is (released − λ)²/4λ, for the mean relaxation energy λ, where the two are within twofold. A capture is inverted if it releases more than the final charge's relaxation energy. Light's energies are vertical ones, between the level and that band's edge. They're given where they lie in the gap and both charges keep the carrier on the defect, and don't show that it glows. A width is at half height, for a Gaussian. It takes one vibration along the line for all those in the cell, and so is narrower than they would give wherever soft and stiff ones both take part. A cross-section is for direct capture by many phonons alone, into one final structure, and is the coefficient over √(3kT/m), with the density-of-states mass. It leaves out capture through excited or hydrogen-like states, other vibrations, Auger capture and light, so a real one can be far larger. The carrier is taken to be in its band, though many oxides trap holes by themselves. A host's atom between the sites, with an empty site beside it, has sometimes just swung aside by about 1 Å, with its bonds whole. A small v is a vacancy.", "notes_with_values_in_HSE06_unless_they_name_another_method": ["In this host HSE06 traps a hole with no defect, about 0.11 eV from its band's edge. So a defect binds one only by as much as its level is deeper than that.", "Some of these results are doubtful; see the notes after them."], "band_gap_eV": {"HSE06": 5.72, "DD-r²SCAN": 6.58, "HISS": 6.58, "r²SCAN": 4.59}, "level_above_valence_band_eV": {"HSE06": 1.83, "DD-r²SCAN": 2.23, "HISS": 2.34, "r²SCAN": 1.01}, "distance_between_the_minima_u½Å": {"HSE06": 3.58, "DD-r²SCAN": 4.37, "HISS": 3.59, "r²SCAN": 4.27}, "longest_move_of_an_atom_Å": {"HSE06": 0.14, "DD-r²SCAN": 0.36, "HISS": 0.16, "r²SCAN": 0.37}, "part_of_each_relaxation_energy_from_ions_beyond_the_cell_eV": 0.28, "states": [{"charge": 1, "net_spin_μB": 1, "structure_in_HSE06": "One O lies between the sites, with 1 O at 1.30 Å and 1 Hf at 2.35 Å. One W lies on a 7-fold site of Hf, with 7 O at 1.85 to 2.26 Å. A 7-fold site of Hf is empty, 1.91 Å from the O and 3.35 Å from the W. A 3-fold site of O is empty, 1.00 Å from the O and 5.25 Å from the W. The two empty sites are 2.04 Å apart. Those two atoms are 5.25 Å apart.", "relaxation_is_a_rough_one_from_an_extended_curve_in": "r²SCAN", "relaxation_energy_eV": {"HSE06": 1.48, "DD-r²SCAN": 1.63, "HISS": 1.69, "r²SCAN": 1.21}, "phonon_energy_meV": {"HSE06": 29, "DD-r²SCAN": 24, "HISS": 31, "r²SCAN": 22}, "Huang_Rhys_factor": {"HSE06": 44.0, "DD-r²SCAN": 61.0, "HISS": 49.0, "r²SCAN": 46.0}}, {"charge": 0, "net_spin_μB": 0, "structure_in_HSE06": "One W lies on a 7-fold site of Hf, with 7 O at 1.84 to 2.25 Å. A 7-fold site of Hf is empty, 3.35 Å from the W. Of the host's other atoms, these have drawn together: O–O from 2.79 to 1.44 Å. Of the host's other atoms, these have drawn apart: Hf–O from 2.14 to 3.04 Å.", "relaxation_energy_eV": {"HSE06": 1.6, "DD-r²SCAN": 1.67, "HISS": 1.73, "r²SCAN": 1.45}, "phonon_energy_meV": {"HSE06": 30, "DD-r²SCAN": 27, "HISS": 31, "r²SCAN": 26}, "Huang_Rhys_factor": {"HSE06": 47.0, "DD-r²SCAN": 54.0, "HISS": 49.0, "r²SCAN": 49.0}}], "electron_capture": {"reaction": "W_Hf–v_Hf(+1) + e⁻ → W_Hf–v_Hf(0)", "centre": "attractive", "energy_released_eV": {"HSE06": 3.89, "DD-r²SCAN": 4.35, "HISS": 4.24, "r²SCAN": 3.57}, "barrier_rests_on_an_extended_curve_in": "HSE06 and DD-r²SCAN", "Marcus's_barrier_eV": {"HSE06": 0.89, "DD-r²SCAN": 1.1, "HISS": 0.94, "r²SCAN": 0.94}, "emitted_light_eV": {"HSE06": 2.29, "DD-r²SCAN": 2.67, "HISS": 2.51, "r²SCAN": 2.12}, "its_width_at_0_K_eV": {"HSE06": 0.58, "DD-r²SCAN": 0.53, "HISS": 0.6, "r²SCAN": 0.5}, "absorbed_light_that_frees_the_carrier_eV": {"HSE06": 5.37, "DD-r²SCAN": 5.98, "HISS": 5.93}, "doubts_on_the_cross_section": "An attractive centre often captures much faster through its hydrogen-like states.", "direct_multiphonon_cross_section_at_300_K_cm²": {"HSE06": "under 1e-24", "HISS": "under 1e-24"}, "in_HSE06": {"coupling_eV_per_u½Å": 0.001, "coupling_taken_at": "W_Hf–v_Hf(0)", "Sommerfeld_factor_at_300_K": 10.0}}, "hole_capture": {"reaction": "W_Hf–v_Hf(0) + h⁺ → W_Hf–v_Hf(+1)", "centre": "neutral", "energy_released_eV": {"HSE06": 1.83, "DD-r²SCAN": 2.23, "HISS": 2.34, "r²SCAN": 1.01}, "barrier_rests_on_an_extended_curve_in": "HSE06, DD-r²SCAN, HISS and r²SCAN", "barrier_on_the_curves_eV": {"HSE06": 0.03, "DD-r²SCAN": 0.07, "HISS": 0.07, "r²SCAN": 0.01}, "Marcus's_barrier_eV": {"HSE06": 0.01, "DD-r²SCAN": 0.05, "HISS": 0.06, "r²SCAN": 0.02}, "emitted_light_eV": {"HSE06": 0.35, "DD-r²SCAN": 0.6, "HISS": 0.65}, "absorbed_light_that_frees_the_carrier_eV": {"HSE06": 3.43, "DD-r²SCAN": 3.91, "HISS": 4.06, "r²SCAN": 2.47}, "doubts_on_the_cross_section": "With the coupling at W_Hf–v_Hf(0) instead, HSE06 gives 1.1e-15 cm². A value over 1.4e-14 cm² passes what s-wave scattering allows at 300 K, so it only shows that the capture is very fast.", "direct_multiphonon_cross_section_at_300_K_cm²": {"HSE06": 2.4e-14, "HISS": 6.4e-15}, "its_range_among_the_hybrids_in_decades": 0.6, "in_HSE06": {"coupling_eV_per_u½Å": 0.033, "coupling_taken_at": "W_Hf–v_Hf(+1)", "Sommerfeld_factor_at_300_K": 1.0, "coefficient_at_300_K_cm³_per_s": 1.6e-07, "cross_section_cm²": {"150 K": 2.9e-14, "450 K": 2.2e-14}, "its_activation_energy_near_300_K_eV": -0.01}}, "agreement_between_methods": {"the_level_lies": {"in the gap's lower half": "HSE06, DD-r²SCAN, HISS and r²SCAN"}, "the_lower_barrier_on_the_curves_is": {"the hole's": "HSE06, DD-r²SCAN, HISS and r²SCAN"}, "the_electron's_capture_is": {"inverted": "HSE06, DD-r²SCAN, HISS and r²SCAN"}, "the_hole's_capture_is": {"inverted": "HSE06, DD-r²SCAN and HISS", "not inverted": "r²SCAN"}, "range_of_λ_among_the_hybrids_as_percent_of_its_mean": 10}, "atoms_in_HSE06": {"orbital_that_takes_the_carrier": "By Löwdin's projections at x = 0.5 and one k-point, which can make like atoms differ, it has 46% on O1 (mostly p) and 35% on O2 (mostly p), and 1% on the half of the atoms that is furthest from the defect.", "bonds_and_near_distances_that_change_most_Å_from_+1_to_0": ["Hf1–O1 2.345 → 2.099", "Hf4–O2 2.299 → 2.147", "O2–O1 1.299 → 1.438", "O12–O1 2.881 → 3.015", "Hf3–O2 2.269 → 2.137", "Hf1–O14 2.078 → 2.200", "O15–Hf3 2.113 → 2.223", "O2–O11 3.818 → 3.913", "O6–O1 4.139 → 4.233"], "shortest_distances_between_a_vacancy's_neighbours_Å": ["O–O 1.30 → 1.44 (2.79 in the perfect crystal)", "O–O 2.57 → 2.58 (2.65 in the perfect crystal)", "O–O 2.61 → 2.66 (2.57 in the perfect crystal)", "O–O 2.71 → 2.76 (2.53 in the perfect crystal)", "O–O 2.85 → 2.85 (2.57 in the perfect crystal)", "O–O 2.87 → 2.90 (2.83 in the perfect crystal)"], "columns": "atom | place at x = 0, in Å from the defect's middle | move to x = 1, in Å | moments at x = 0 and 1, in μB | Bader charges likewise", "nearest_atoms": ["O1 | 1.02 1.44 0.48 | 0.10 0.01 -0.09 | 0.50 0.00 | -0.36 -0.69", "W1 | -2.19 -2.66 -0.19 | 0.00 0.00 0.00 | 0.00 0.00 | 3.23 3.22", "O2 | 0.99 0.91 1.67 | 0.03 -0.01 0.05 | 0.41 0.00 | -0.46 -0.75", "O3 | -0.83 -1.82 -1.11 | 0.00 0.00 0.00 | 0.00 0.00 | -1.16 -1.16", "O4 | -3.38 -1.34 0.43 | 0.00 0.00 0.00 | 0.00 0.00 | -1.23 -1.23", "O5 | -3.78 -3.78 -0.48 | 0.00 0.00 0.00 | 0.00 0.00 | -1.28 -1.28", "O6 | -1.31 -1.85 1.42 | -0.01 -0.01 0.00 | 0.00 0.00 | -1.26 -1.25", "O7 | -1.62 -4.16 1.03 | 0.01 0.00 0.00 | 0.00 0.00 | -1.31 -1.32", "O8 | -2.99 -2.04 -1.99 | -0.01 0.01 0.00 | 0.00 0.00 | -1.29 -1.30", "Hf1 | 3.02 2.48 -0.17 | -0.12 -0.04 0.06 | 0.01 0.00 | 2.75 2.76", "O9 | 1.83 -1.31 0.57 | -0.03 -0.05 -0.02 | 0.01 0.00 | -1.27 -1.26", "O10 | -1.20 -4.28 -1.42 | 0.00 0.02 0.00 | 0.00 0.00 | -1.37 -1.37", "Hf2 | 0.33 2.05 -2.52 | 0.00 -0.02 0.03 | 0.00 0.00 | 2.75 2.75", "O11 | -1.10 0.99 -1.52 | -0.04 0.00 -0.01 | 0.01 0.00 | -1.35 -1.35", "O12 | -1.70 1.07 1.38 | -0.02 0.00 -0.03 | 0.00 0.00 | -1.35 -1.35", "O13 | 1.75 3.96 0.49 | 0.04 0.12 -0.02 | 0.03 0.00 | -1.34 -1.35", "Hf3 | -0.56 2.08 2.83 | 0.10 -0.05 -0.08 | 0.01 0.00 | 2.77 2.78", "Hf4 | 2.55 -0.67 2.29 | -0.10 0.04 -0.05 | 0.01 0.00 | 2.74 2.75", "O14 | 4.47 3.56 -1.20 | -0.01 0.00 0.00 | 0.00 0.00 | -1.40 -1.42", "O15 | -1.52 3.54 4.02 | 0.02 0.00 -0.01 | 0.00 0.00 | -1.40 -1.41"]}, "curves_in_HSE06": {"columns": "x | Q in u½Å | the cell's energy in eV above its own minimum, of W_Hf–v_Hf(+1) | of W_Hf–v_Hf(0). Brackets mark a point that the curve leaves out, as one charge's electrons are changing their state there or before it, and a dash one that wasn't obtained.", "points": ["-1.32 | -4.74 | 2.618 | (6.231)", "-0.99 | -3.55 | 1.414 | (4.750)", "-0.66 | -2.37 | 0.611 | (3.465)", "-0.33 | -1.18 | 0.148 | 2.302", "0.00 | 0.00 | 0.000 | 1.316", "0.25 | 0.90 | 0.081 | 0.748", "0.50 | 1.79 | 0.318 | 0.337", "0.75 | 2.69 | 0.699 | 0.086", "1.00 | 3.58 | 1.197 | 0.000", "1.32 | 4.74 | (1.876) | 0.148", "1.64 | 5.88 | – | 0.614", "1.96 | 7.01 | – | 1.417", "2.27 | 8.15 | – | 2.618"]}, "host_crystal": {"primitive_cell_Å": ["5.1136 0.0000 -0.0068", "0.0000 5.1816 0.0000", "-0.8647 0.0000 5.2237"], "supercell_matrix": [[-1, 2, -1], [1, 2, 1], [2, -1, -1]], "nearest_image_Å": 12.4, "means_over_directions_in_r²SCAN": {"optical_permittivity": 4.55, "static_permittivity": 17.6, "mean_longitudinal_optical_phonon_meV": 83}, "masses_of_one_band_and_valley_in_HSE06": {"electron": {"density_of_states": 1.6, "harmonic_mean": 1.3}, "hole": {"density_of_states": 3.1, "harmonic_mean": 2.7}}}, "notes_on_the_results": {"notes_with_values_in_HSE06_unless_they_name_another_method": ["This W_Hf–v_Hf(0) lies 0.14 eV above the lowest that was found at that charge, and so is metastable. The level between the two charges' lowest states is at 1.70 eV from the valence band's edge.", "W_Hf–v_Hf(0) is never the lowest charge (a negative U), by at least 0.13 eV: +1 and -2 are equal at 1.57 eV from the valence band's edge.", "In DD-r²SCAN and r²SCAN an atom ended over 0.25 Å from its start, so the values are for another structure than HSE06's."]}, "run_times": ["HSE06 relaxation and search for lower electronic states in our DFT code, 3 runs (143 atoms): 32 to 65 s each on one H100.", "HSE06 in our DFT code: both charges' relaxations, the points of both curves, and the searches for lower electronic states (143 atoms): 228 s on one H100.", "HSE06 relaxation of the perfect supercell, and band edges in the primitive cell, in our DFT code (144 atoms): 19 s on one H200.", "HSE06 electron–phonon couplings with the band edges in our DFT code (143 atoms): 180 s on one H100.", "DD-r²SCAN in our DFT code: both charges' relaxations, the points of both curves, and the searches for lower electronic states (143 atoms): 323 s on one H100.", "DD-r²SCAN relaxation of the perfect supercell, and band edges in the primitive cell, in our DFT code (144 atoms): 17 s on one H200.", "HISS in our DFT code: both charges' relaxations, the points of both curves, and the searches for lower electronic states (143 atoms): 339 s on one H100.", "HISS relaxation of the perfect supercell, and band edges in the primitive cell, in our DFT code (144 atoms): 49 s on one H200.", "r²SCAN in our DFT code: both charges' relaxations, the points of both curves, and the searches for lower electronic states (143 atoms): 1,757 s on 32 vCPUs (AMD EPYC 9755).", "r²SCAN relaxation of the perfect supercell, and band edges in the primitive cell, in our DFT code (144 atoms): 20 s on 32 vCPUs (AMD EPYC)."]}